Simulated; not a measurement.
{"formula": "NaPdO(AsO4)", "space_group": "C2/c", "property": "Bader charges", "method": {"name": "r²SCAN, with Bader's analysis of the density", "program": "our DFT code", "known_error": "In our tests on over 100 crystals, our DFT code's and VASP's mean charges of an element differed by 0.01 e in the median, and by about 0.3 e at most, in perchlorates, where our DFT code's match a calculation with all the electrons."}, "notes": ["Sites are numbered by element in the order of the structure's list, and are given only where an element's atoms differ by 0.05 e or more.", "A Bader charge is not an oxidation state: in a salt it's usually smaller, and in an alloy it also counts how the atoms share the space.", "Our own script averages the atoms' charges, and gives any maximum of the density on a bond between two like atoms of a non-metal or metalloid to those atoms.", "Electrons between the atoms, as in an electride, count as an atom's unless the density has a maximum there.", "The remaining notes are on the crystal's structure and ground state.", "Without a U, r²SCAN can turn an insulating oxide or halide with moments into a metal.", "r²SCAN can give a metal moments that are too large, or that the real one lacks, and can choose the wrong order."], "caution": "The crystal's structure or ground state is in some doubt; see the notes after the results.", "values": {"mean_charges_e": {"Na": 0.89, "Pd": 1.58, "As": 2.78, "O": -1.05}, "charges_of_unlike_sites_e": {"O1": -0.86, "O2": -1.09, "O3": -1.11}, "mean_basin_volumes_Å3": {"Na": 8.0, "Pd": 11.0, "As": 7.8, "O": 13.5}}, "structure": {"cell": {"a": 6.596, "b": 8.837, "c": 7.142, "beta": 114.97}, "sites": [["Na", "4e", 0, 0.3389, 0.25], ["Pd", "4a", 0, 0, 0], ["As", "4e", 0, 0.6897, 0.25], ["O", "4e", 0, 0.0891, 0.25], ["O", "8f", 0.1199, 0.2052, 0.6249], ["O", "8f", 0.1839, 0.4291, 0.9306]], "relaxed_in": "r²SCAN", "starting_structure": "a calculated one from the Alexandria database"}, "ground_state": {"method": "r²SCAN", "program": "our DFT code", "energy_above_hull_meV_per_atom": 39, "magnetic_order": "ferromagnetic", "kind_of_order_is_decided_in_this_method": false}, "notes_on_the_results": {"notes": ["The remaining notes are on the crystal's structure and ground state.", "The magnetic order is undecided, since the lowest states are too close to rank with confidence."]}, "run_times": {"this_property": ["Our DFT code, r²SCAN single point with Bader charges (16 atoms, 567 k-points, spin-polarised): 2.1 min on 16 vCPUs (Intel Xeon)."]}}